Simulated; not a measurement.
{"formula": "LaNiIrAl5", "space_group": "Imm2", "property": "plasma frequency and Fermi velocity", "method": {"name": "r²SCAN", "program": "The DFT code and BoltzTraP2 26.3.1", "known_error": "In our tests on 28 metals, its plasma frequencies missed the measured ones by 13% in the median and were mostly too high, most of all in the magnets Fe and FeSn, at 1.7 and 2.6 times the measured."}, "notes": ["BoltzTraP2 interpolated the bands from 244 irreducible k-points. The sums over the Fermi surface are at 300 K, without spin–orbit coupling. The plasma frequency is Drude's, unscreened. All electrons are taken to have one mean free path λ, which isn't calculated. Correlations that make electrons heavier are left out."], "structure": {"cell": {"a": 4.062, "b": 7.143, "c": 9.821}, "sites": [["La", "2a", 0, 0, 0], ["Ni", "2b", 0, 0.5, 0.2428], ["Ir", "2b", 0, 0.5, 0.7705], ["Al", "2b", 0, 0.5, 0.0124], ["Al", "4d", 0, 0.1849, 0.6648], ["Al", "4d", 0, 0.1928, 0.3425]], "relaxed_in": "r²SCAN", "starting_structure": "a calculated one from the Open Quantum Materials Database"}, "values": {"plasma_frequency_eV": 4.47, "rms_fermi_velocity_1e5_m_per_s": 6.49, "resistivity_times_mean_free_path_1e-16_ohm_m2": 17.3, "lowest_plasma_frequency_eV": 3.7, "highest_plasma_frequency_eV": 5.12, "resistivity_times_mean_free_path_along_best_axis_1e-16_ohm_m2": 13.2, "resistivity_times_mean_free_path_along_worst_axis_1e-16_ohm_m2": 24.6}, "ground_state": {"method": "r²SCAN", "program": "dft", "energy_above_hull_meV_per_atom": 36, "magnetic_order": "none"}, "notes_on_the_results": {"notes": ["The plasma frequency is 5.12 eV along a, 4.46 along c and 3.70 along b, with a root mean square of 4.47. On their own k-mesh, these sums have 0.32 states per eV and atom at the Fermi level.", "The resistivity times λ is 13.2 × 10⁻¹⁶ Ω m² along a, 17.8 along c and 24.6 along b, with a harmonic mean of 17.3."]}, "run_times": {"this_property": ["r²SCAN single point with band energies (8 atoms, 320 k-points, bands at 98 k-points): 22 s on 4 vCPUs (AMD EPYC).", "r²SCAN single point with band energies, 2 runs (8 atoms, 320 k-points): 12 s (bands at 320 k-points) and 16 s (bands at 244 k-points) on 16 vCPUs (AMD EPYC).", "BoltzTraP2, band interpolation and Boltzmann transport, 2 runs (8 atoms): 9 s (4 bands, 98 irreducible k-points) and 12 s (6 bands, 244 irreducible k-points) on 4 vCPUs (AMD EPYC).", "Together these used 10 vCPU-minutes."]}}